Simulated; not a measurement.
{"formula": "Ba4GeI4", "space_group": "C2/m", "property": "lattice thermal conductivity", "of": {"temperature_K": 300}, "method": {"name": "the phonons' Boltzmann equation with three-phonon, four-phonon and isotope scattering, and wave-like tunnelling between branches, on forces from r²SCAN+rVV10", "program": "The DFT code, phono3py 4.13 and FourPhonon 1.3, with our own scripts for the force constants", "known_error": "In our test of r²SCAN near 300 K on 44 crystals that are bonded in three dimensions, it lay typically 13% above single crystals' measured values and 50% above polycrystals', and one in ten was off by a factor of 2."}, "notes": ["The crystal is taken as perfectly ordered, and any mixing of its elements on one kind of site, as in a solid solution, would usually lower the conductivity, and greatly if their masses differ widely.", "The conductivity is a mean over directions, for the perfect lattice as it is at 0 K, whether or not that survives to this temperature.", "The force constants were fitted to the forces in 158 randomly displaced supercells, with Born charges found by perturbation theory with r²SCAN.", "The strongest bonds set the cubic forces' share, which says little of a loosely held atom.", "The carriers' medians are weighted by the heat that each mode carries, and that of the free path needn't be the product of the other two. These medians follow whichever modes still carry the heat, so more scattering can raise them.", "The carriers' speed along a direction is only its part that way, and the figures that name no direction are of the mean.", "Branches are counted from the lowest at each wavevector.", "The phonons' mesh has 1,050 wavevectors, and a listed mode's share of the heat is that of all its equivalent wavevectors together. The modes nearest Γ also stand for the longer waves that the mesh misses, so their shares, and those of the lowest frequencies, depend on the mesh.", "Tunnelling between branches is in the conductivity, and is left out of the shares of the heat and of the medians.", "An element's sites are numbered in the order in which the structure lists them.", "Wavevectors q are in the reciprocal axes of the conventional cell.", "The values leave out spin–orbit coupling."], "caution": "Some of these results are doubtful; see the notes after them.", "values": {"conductivity_W_per_m_K": 0.96, "conductivity_by_axis_W_per_m_K": {"a": 0.63, "b": 1.3, "c": 0.76}, "principal_conductivities_W_per_m_K": [0.57, 1.0, 1.3], "isotopically_pure_conductivity_W_per_m_K": 0.97, "conductivity_in_100_nm_grains_W_per_m_K": 0.74, "conductivity_by_axis_within_one_100_nm_grain_W_per_m_K": {"a": 0.48, "b": 1.1, "c": 0.54}, "frequency_below_which_heat_is_carried_in_100_nm_grains_cm-1": {"50%": 27, "90%": 90}, "percent_of_heat_by_the_lowest_three_branches_in_100_nm_grains": 61, "lattice_thermal_diffusivity_mm2_per_s": 1.1, "isochoric_heat_capacity_MJ_per_m3_K": 0.88, "heat_carriers": {"median_free_path_nm": 19, "median_speed_km_per_s": 1.3, "median_lifetime_ps": 13, "percent_of_heat_capacity_that_carries_half_the_heat": 1.7}, "heat_carriers_along_the_best_direction": {"median_speed_km_per_s": 1.0, "median_lifetime_ps": 10, "percent_of_heat_capacity_that_carries_half_the_heat": 2.0}, "heat_carriers_along_the_worst_direction": {"median_speed_km_per_s": 0.98, "median_lifetime_ps": 17, "percent_of_heat_capacity_that_carries_half_the_heat": 0.44}, "frequency_below_which_heat_is_carried_cm-1": {"50%": 21, "90%": 76}, "percent_of_heat_by_frequency_cm-1": {"0 to 20": 47, "20 to 40": 29, "40 to 60": 9, "60 to 80": 6, "80 to 100": 2, "100 to 120": 2, "over 120": 4}, "percent_of_heat_by_branch": {"1": 34, "2": 22, "3": 14, "4": 4, "5": 4, "6": 1, "7 to 27": 21}, "modes_that_carry_the_most_heat": [{"branch": 1, "at": "q = (1/5, 0, −1/7)", "equivalent_wavevectors": 2, "frequency_cm-1": 4, "speed_km_per_s": 2.5, "lifetime_ps": 160, "percent_of_heat": 3.8}, {"branch": 2, "at": "q = (1/5, 1/15, −1/7)", "equivalent_wavevectors": 4, "frequency_cm-1": 8, "speed_km_per_s": 1.3, "lifetime_ps": 140, "percent_of_heat": 1.5}, {"branch": 2, "at": "q = (1/5, 0, 0)", "equivalent_wavevectors": 2, "frequency_cm-1": 7, "speed_km_per_s": 2.0, "lifetime_ps": 87, "percent_of_heat": 1.4}, {"branch": 1, "at": "q = (1/5, 1/15, −1/7)", "equivalent_wavevectors": 4, "frequency_cm-1": 6, "speed_km_per_s": 1.4, "lifetime_ps": 99, "percent_of_heat": 1.2}, {"branch": 3, "at": "q = (0, 1/15, 0)", "equivalent_wavevectors": 2, "frequency_cm-1": 12, "speed_km_per_s": 2.6, "lifetime_ps": 43, "percent_of_heat": 1.2}, {"branch": 1, "at": "q = (0, 1/15, 0)", "equivalent_wavevectors": 2, "frequency_cm-1": 5, "speed_km_per_s": 1.2, "lifetime_ps": 210, "percent_of_heat": 1.2}, {"branch": 3, "at": "q = (0, 1/15, 1/7)", "equivalent_wavevectors": 4, "frequency_cm-1": 15, "speed_km_per_s": 2.2, "lifetime_ps": 36, "percent_of_heat": 1.2}, {"branch": 2, "at": "q = (1/5, 1/15, 0)", "equivalent_wavevectors": 4, "frequency_cm-1": 11, "speed_km_per_s": 2.5, "lifetime_ps": 26, "percent_of_heat": 1.1}], "heat_capacity_weighted_anharmonic_linewidth_percent_of_frequency": 2.3, "cubic_forces_at_classical_thermal_displacements_percent_of_harmonic": 25, "four_phonon_percent_of_heat_carrying_phonons_scattering": 11, "tunnelling_percent_of_conductivity": 9}, "structure": {"cell": {"a": 16.605, "b": 4.936, "c": 11.666, "beta": 118.39}, "sites": [["Ba", "4i", 0.1804, 0, 0.2781], ["Ba", "4i", 0.4176, 0, 0.1007], ["Ge", "2a", 0, 0, 0], ["I", "4i", 0.202, 0, 0.8028], ["I", "4i", 0.3916, 0, 0.578]], "relaxed_in": "r²SCAN+rVV10", "starting_structure": "a calculated one from the Alexandria database"}, "ground_state": {"method": "r²SCAN+rVV10", "program": "dft", "energy_above_hull_meV_per_atom": 18, "magnetic_order": "none"}, "notes_on_the_results": {"notes": ["The direction of the lowest principal value lies 21° from a.", "The conductivity would be 14% higher without four-phonon scattering, and 2% lower in the relaxation-time approximation.", "Our own correction for the longest sound waves, which phono3py's mesh samples poorly, gives 9% of the conductivity.", "The grains' walls are taken to scatter every phonon. The conductivity in grains includes 0.08 W/(m K) of tunnelling, which was calculated again with the walls' scattering added to the modes' widths. The values by axis within one grain include tunnelling.", "Tunnelling isn't calculated again for the mean values without four-phonon scattering and with one isotope of each element, but is held at 0.08 W/(m K).", "By the fitted force constants, the lowest optical mode at Γ is 32 cm⁻¹, moving the atoms mostly along b, with 64% of its kinetic energy on I (48% on I2 and 16% on I1) and 36% on Ba (35% on Ba1); and the lowest mode of the waves that double the cell, at q = (1, 0, 1/2), is 9 cm⁻¹, with 52% of its kinetic energy on Ba (28% on Ba1 and 25% on Ba2) and 40% on I (24% on I2 and 16% on I1). Under 40 cm⁻¹ the fit can be off by tens of cm⁻¹, and can hide a weak instability. A mode can be low because its atoms are heavy, so these shares needn't show which atom is held most loosely.", "In its harmonic spectrum, by frozen waves, a mode at Γ or on the zone's boundary is too soft, beside the calculation's noise, to be sure of its frequency or that it's real.", "The remaining notes are on the crystal's structure and ground state.", "In r²SCAN+rVV10, a gap as narrow as this crystal's is often half the real one, or less."]}, "run_times": {"this_property": ["Drawing of randomly displaced supercells: 1 s on 4 vCPUs (AMD EPYC).", "r²SCAN+rVV10 single point, 162 runs: from 8 s (27 atoms, 2×2×2 k-mesh) to 66 s (45 atoms, 8 k-points) on 16 vCPUs, summing to 68 min.", "r²SCAN DFPT permittivity and Born charges with their ground state (9 atoms, 108 k-points, further k-points of its own for the field's response): 2.7 min on 16 vCPUs (Intel Xeon).", "phono3py and FourPhonon, phonon Boltzmann transport with three-phonon scattering and randomly sampled four-phonon processes, after a fit of force constants to given forces (9 atoms, 1,050 three-phonon q-points): 6.4 min on 16 vCPUs (Intel Xeon).", "Together these used 21 vCPU-hours."]}}